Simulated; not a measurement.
{"material": "amorphous B₄₅Si₃₉H₁₆ at 1.946 g/cm³", "family": "covalent amorphous films", "design": {"base": "B", "second": "H", "second_percent": 16, "third": "Si", "third_percent": 39, "fourth": null, "fourth_percent": 0, "packing": 86}, "nominal_atomic_percent": {"B": 45.0, "H": 16.0, "Si": 39.0}, "method": "One cell of this glass, which learned potentials quenched from the melt and DFT then relaxed. One cell's values scatter about the glass's. Springs hindered gas molecules from forming while it was hot, and where there is Si they also hinder any O from bonding to C or H. The density is an input. So fast a quench leaves far more dangling bonds than a real film has, and the composition may really crystallise or unmix. VASP then calculated the cells in r²SCAN+rVV10 at one k-point, without spin. A cell counts as relaxed if no force is over 0.15 eV/Å. A learned potential proposes how the ions follow a strain or a field, and directions in which it slides are pinned. That can leave one cell's modulus a fifth too high. The moduli are Voigt's averages, an upper bound. Neighbours are counted within 0.4 Å of the sum of their covalent radii but not across four-membered rings, and their means are over the atoms other than hydrogen. The mean bond length averages each kind of bond's median, and leaves out bonds to hydrogen. The formation energy is from the elements' crystals and molecules, whose runs had their own cutoff and k-meshes, with no correction. The electrons' responses are plain r²SCAN's. The spectrum is of independent electrons on a finer mesh, with the empty bands raised by HSE06's shift. The index is at 633 nm, from ε∞ in a finite field, with that spectrum's dispersion. A defect's absorption can pull a cell's index below √ε∞.", "check_against_measurements": {"summary": "Against measurements on deposited films, at their measured densities, this method's mean error, and its root-mean-square error in a change, were: Young's modulus 15% high and 31% (9 cases, and 4 with no value); index 31% high and 76% (10 cases, and 7 with no value); dielectric constant κ 4% low and 23% (13 cases, and 1 with no value). Over amorphous materials of all sorts, they were 1% high and 2% for 50 bond lengths, and 1% high and 13% for 53 coordination numbers. The index did no better than predicting no change. No formation energy or thermal conductivity was compared.", "properties": {"Young's modulus": {"bar": "missed, with an error in a change of 31%, against a bar of 22% and 143% for predicting no change", "least_change_taken_as_resolved": "37%"}, "dielectric constant κ": {"bar": "missed, with an error in a change of 23%, against a bar of 15% and 40% for predicting no change", "least_change_taken_as_resolved": "27%"}, "mean bond length": {"bar": "missed, with an error in a change of 2.7% among films, against a bar of 2% and 22% for predicting no change", "least_change_taken_as_resolved": "4%"}, "mean coordination number": {"bar": "missed, with an error in a change of 13% (15% among films), against a bar of 10% and 69% for predicting no change", "least_change_taken_as_resolved": "17%"}}, "failed": {"refractive index": "an error in a change of 76%, against a bar of 3.5% and 18% for predicting no change"}}, "atoms_in_the_cell": {"B": 50, "H": 18, "Si": 43}, "density_g_per_cm3": 1.946, "youngs_modulus_gpa": 106.66, "mean_coordination": 5.032, "mean_bond_length_angstrom": 2.015, "formation_energy_ev_per_atom": 0.185, "pressure_gpa": -0.866, "bulk_modulus_gpa": 63.374, "shear_modulus_gpa": 43.731, "hse06_gap_between_levels_at_gamma_ev": 0.681, "failures": ["It gave no response to a field. Its ε∞ was very uneven or far too large, as a level in the gap can make it, and is left out."], "structure_from_the_learned_potential": {"cubic_cell_side_angstrom": 11.465, "positions_angstrom": {"B": [[0.015, 4.802, 0.743], [1.348, 3.993, 11.3], [2.49, 6.109, 1.505], [11.292, 2.106, 6.435], [5.383, 9.1, 7.84], [3.658, 8.824, 8.02], [11.197, 9.753, 5.915], [2.494, 0.824, 6.235], [2.757, 4.895, 0.285], [3.697, 1.219, 1.546], [5.846, 10.93, 10.551], [3.432, 10.865, 0.832], [1.44, 7.341, 0.754], [2.128, 3.341, 7.672], [3.896, 10.974, 10.507], [4.77, 7.646, 8.695], [6.583, 1.382, 1.292], [4.983, 1.989, 0.528], [0.313, 5.251, 10.495], [1.846, 0.409, 7.85], [6.198, 11.162, 2.023], [3.45, 1.046, 11.298], [1.065, 3.404, 6.318], [11.391, 6.517, 0.248], [0.764, 0.511, 6.43], [7.111, 11.443, 0.397], [4.292, 11.317, 2.359], [1.574, 4.56, 1.533], [0.407, 2.991, 7.885], [2.886, 8.198, 6.543], [7.783, 7.031, 4.393], [4.858, 9.9, 1.629], [6.338, 1.273, 11.028], [9.473, 8.727, 2.8], [1.606, 1.964, 8.717], [4.668, 9.644, 11.389], [2.676, 2.639, 6.181], [2.778, 6.61, 11.266], [2.049, 5.368, 10.216], [7.786, 5.88, 1.028], [1.16, 6.904, 10.507], [4.865, 0.951, 10.204], [3.557, 6.961, 7.708], [4.373, 9.427, 6.532], [5.287, 1.24, 2.38], [0.719, 6.085, 1.78], [6.236, 9.99, 0.608], [3.02, 1.769, 7.628], [0.215, 1.208, 7.895], [6.767, 8.109, 3.639]], "H": [[3.583, 4.059, 0.659], [3.671, 11.109, 3.351], [10.511, 4.19, 1.072], [11.371, 9.641, 4.731], [1.463, 8.482, 1.094], [7.464, 2.099, 1.663], [8.0, 4.739, 1.312], [2.784, 1.788, 2.064], [8.541, 6.065, 0.038], [6.89, 10.862, 2.945], [0.115, 11.041, 5.903], [2.34, 10.433, 1.032], [0.25, 6.355, 2.84], [8.28, 11.265, 0.275], [7.016, 9.087, 0.628], [10.163, 2.171, 6.051], [10.371, 7.125, 0.261], [10.232, 9.402, 2.184]], "Si": [[0.838, 8.635, 9.363], [5.753, 5.946, 0.769], [10.036, 0.483, 8.771], [3.846, 3.213, 4.68], [4.721, 5.338, 4.524], [4.856, 4.045, 9.075], [6.316, 7.407, 7.352], [3.079, 6.254, 5.879], [5.379, 1.464, 4.501], [1.702, 1.994, 10.718], [7.054, 4.665, 9.098], [2.913, 5.071, 8.426], [4.491, 7.656, 10.715], [7.684, 4.199, 6.856], [9.213, 9.68, 6.421], [3.439, 9.066, 4.774], [7.558, 2.626, 10.189], [8.084, 0.014, 7.521], [7.21, 6.664, 10.484], [4.969, 3.919, 11.368], [1.241, 1.918, 4.929], [1.184, 5.019, 5.183], [8.284, 9.166, 4.37], [4.884, 1.834, 8.353], [4.215, 6.405, 2.509], [2.592, 10.265, 9.018], [8.638, 7.71, 7.765], [9.727, 7.287, 4.183], [3.988, 11.214, 5.515], [4.918, 8.504, 3.051], [8.346, 8.71, 9.835], [9.764, 2.396, 10.312], [6.698, 10.165, 8.916], [10.769, 4.213, 9.086], [6.713, 1.863, 6.65], [6.665, 5.911, 5.585], [11.122, 0.668, 11.087], [0.796, 8.395, 6.952], [11.077, 6.519, 5.927], [9.595, 5.5, 7.461], [10.453, 9.986, 10.106], [1.915, 3.69, 3.338], [8.16, 7.319, 2.339]]}}, "structure_relaxed_by_dft": {"cubic_cell_side_angstrom": 11.465, "positions_angstrom": {"B": [[0.035, 4.823, 0.687], [1.378, 4.016, 11.237], [2.496, 6.117, 1.505], [11.23, 2.113, 6.408], [5.46, 9.097, 8.143], [3.768, 8.905, 7.876], [11.226, 9.76, 5.907], [2.441, 0.836, 6.079], [2.791, 4.904, 0.267], [3.676, 1.267, 1.539], [5.903, 10.954, 10.646], [3.362, 10.946, 0.845], [1.452, 7.353, 0.741], [2.118, 3.324, 7.616], [3.815, 10.961, 10.544], [4.75, 7.632, 8.811], [6.632, 1.354, 1.325], [4.963, 1.967, 0.516], [0.353, 5.285, 10.447], [1.857, 0.376, 7.743], [6.283, 11.221, 2.029], [3.425, 1.047, 11.255], [1.006, 3.425, 6.287], [11.41, 6.542, 0.208], [0.705, 0.507, 6.348], [7.168, 11.455, 0.44], [4.173, 11.387, 2.39], [1.579, 4.564, 1.496], [0.402, 2.989, 7.858], [2.932, 8.145, 6.49], [7.701, 6.948, 4.477], [4.865, 10.025, 1.75], [6.358, 1.235, 11.028], [8.781, 8.722, 2.801], [1.618, 1.937, 8.638], [4.67, 9.721, 11.417], [2.631, 2.65, 6.1], [2.807, 6.621, 11.279], [2.093, 5.407, 10.186], [7.78, 5.678, 0.981], [1.208, 6.932, 10.485], [4.873, 0.972, 10.232], [3.626, 7.01, 7.699], [5.232, 9.044, 6.58], [5.288, 1.301, 2.338], [0.719, 6.097, 1.742], [6.216, 10.015, 0.693], [3.022, 1.743, 7.525], [0.214, 1.189, 7.847], [7.025, 8.128, 3.39]], "H": [[3.615, 4.066, 0.652], [3.302, 11.296, 3.368], [10.513, 4.226, 1.002], [11.311, 9.633, 4.71], [1.464, 8.491, 1.089], [7.503, 2.087, 1.708], [7.914, 4.491, 1.099], [2.781, 1.904, 2.02], [8.62, 6.027, 0.115], [6.913, 10.947, 3.007], [11.443, 11.099, 5.8], [2.277, 10.495, 1.056], [0.211, 6.36, 2.792], [8.337, 11.252, 0.3], [6.939, 9.064, 0.732], [10.085, 2.182, 6.068], [10.383, 7.156, 0.218], [9.23, 9.524, 2.048]], "Si": [[0.924, 8.647, 9.326], [5.726, 5.888, 0.769], [10.085, 0.488, 8.819], [3.816, 3.266, 4.628], [4.68, 5.375, 4.567], [4.888, 4.017, 9.052], [6.276, 7.343, 7.398], [2.983, 6.22, 5.888], [5.412, 1.598, 4.409], [1.708, 1.997, 10.656], [7.078, 4.635, 9.143], [2.957, 5.031, 8.383], [4.511, 7.717, 10.818], [7.696, 4.155, 6.914], [9.274, 9.67, 6.608], [4.134, 9.105, 5.029], [7.546, 2.667, 10.387], [8.11, 0.032, 7.613], [7.253, 6.629, 10.552], [5.006, 3.868, 11.34], [1.141, 1.956, 4.868], [1.107, 5.023, 5.124], [8.188, 8.966, 4.708], [4.857, 1.796, 8.34], [4.218, 6.458, 2.539], [2.654, 10.283, 8.938], [8.629, 7.674, 7.871], [9.691, 7.298, 4.193], [3.85, 11.397, 4.981], [5.096, 8.522, 2.999], [8.429, 8.686, 9.943], [9.763, 2.426, 10.321], [6.817, 10.182, 9.093], [10.785, 4.228, 9.068], [6.696, 1.845, 6.648], [6.625, 5.811, 5.656], [11.125, 0.734, 11.188], [0.846, 8.393, 6.923], [11.083, 6.554, 5.911], [9.592, 5.5, 7.434], [10.547, 9.988, 10.129], [1.905, 3.68, 3.278], [8.244, 6.808, 2.495]]}}, "run_times": ["melt and quenches on learned NEPs in LAMMPS, and an anneal on PET-MAD-S 1.6, 6 runs (111 to 115 atoms): 2,861 to 4,503 s each on 4 vCPUs (AMD EPYC, Intel Xeon).", "r²SCAN+rVV10 relaxation in VASP, 6 runs (111 to 115 atoms): 261 to 545 s each on 16 vCPUs (AMD EPYC, Intel Xeon).", "r²SCAN response to a field in VASP, 3 runs (111 to 115 atoms): 757 to 1,214 s each on 16 vCPUs (AMD EPYC, Intel Xeon).", "r²SCAN+rVV10 force constants in VASP, 3 runs (111 to 115 atoms): 548 to 654 s each on 16 vCPUs (AMD EPYC).", "r²SCAN+rVV10 elastic constants in VASP, 6 runs (111 to 115 atoms): 601 to 1,308 s each on 16 vCPUs (AMD EPYC, Intel Xeon).", "HSE06 levels in VASP, 4 runs (111 to 115 atoms): 51 to 81 s each on 16 vCPUs (AMD EPYC, Intel Xeon).", "r²SCAN optical spectrum in VASP, 4 runs (111 to 115 atoms): 202 to 367 s each on 16 vCPUs (AMD EPYC, Intel Xeon).", "r²SCAN response to a field in VASP (again, by damped steps, as the Born charges had missed their sum rule) (115 atoms): 4,133 s on 16 vCPUs (AMD EPYC).", "r²SCAN response to a field in VASP, with no result: 31 s on 16 vCPUs (Intel Xeon)."]}